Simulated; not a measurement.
{"formula": "La2CuGa", "space_group": "P4/mmm", "property": "magnetic ground state among collinear orders", "method": {"name": "r²SCAN", "program": "dft", "known_error": "On metals with no moment on V to Ni or in an f shell in our tests, it told rightly whether a magnet has a net moment or is an antiferromagnet in 4 of 7, gave moments to 7 of 18 that have no magnetic order, and made weak magnets' moments several times too large. Its competing phases and elements may have used any of our builds. Put on one zero, their energies agreed within 0.13 meV per atom in nine of ten, but about one magnetic run in fifty ended in another state."}, "notes": ["The moments are spins alone, and a site's is that within a sphere whose radius is about 0.4 of its atom's shortest bond.", "The polarisation is averaged over about 0.1 eV.", "This is the lowest state found from seven collinear starts."], "caution": "Some of these results are doubtful; see the notes after them.", "values": {"magnetic_order": "ferromagnetic", "kind_of_order_is_decided_in_this_method": false, "net_moment_μB_per_formula_unit": 0.2, "magnetisation_T": 0.022, "site_moments_μB": {"La": 0.04}, "spin_polarisation_at_fermi_level_percent": 3}, "structure": {"cell": {"a": 3.676, "c": 7.565}, "sites": [["La", "2g", 0, 0, 0.2436], ["Cu", "1c", 0.5, 0.5, 0], ["Ga", "1d", 0.5, 0.5, 0.5]], "relaxed_in": "r²SCAN", "starting_structure": "a calculated one from the Alexandria database"}, "ground_state": {"method": "r²SCAN", "program": "dft", "energy_above_hull_meV_per_atom": 76}, "notes_on_the_results": {"notes": ["Its moments are too faint for the states to be ranked, so the kind of order isn't decided.", "Another structure of this formula, one from Alexandria in space group Pmmn, lies 34 meV per atom below the crystal.", "DFT often gives a metal weak moments that the real one lacks, so this one's may not be real."]}}